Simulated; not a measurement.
{"formula": "Ca3BiO6", "space_group": "R-3", "property": "surface energy and work function", "of": {"face": "(1 1 -2 0)", "terminations": ["O, with O at 0.79 Å beneath it as cut", "O, with Ca at 0.15 Å, O at 0.52 Å and Ca at 0.70 Å beneath it as cut"]}, "method": {"name": "r²SCAN on a slab", "program": "dft", "known_error": "In our r²SCAN tests on four faces of Fe and Ni, work functions were 0.25 to 1.0 eV too low, and Fe's mean surface energy matched measurement; other magnets' are untested."}, "notes": ["The slab was started in the crystal's magnetic order, and no other was tried at the face.", "The surface stress is rough: in our test on one face of a metal, it went from 0.8 to 1.9 N/m with the mesh and the thickness.", "The cut isn't flat, but goes round some atoms.", "The cut breaks 12.7 Ca–O (2.30 to 2.46 Å) and 3.2 Bi–O (2.10 to 2.11 Å) bonds per nm², for the two new faces together.", "The slab's two sides differ, so its energy and stress are their means, and any pair of numbers is in the order of the terminations.", "The slab is bare and stoichiometric. A learned potential (PET-OMat) chose its cut and starting positions, from which r²SCAN relaxed it, with its middle held. A reconstruction may have been missed, and no other thickness was tried.", "The values leave out spin–orbit coupling.", "The remaining notes are on the crystal's structure and ground state.", "r²SCAN can give a metal moments that are too large, or that the real one lacks, and can choose the wrong order."], "caution": "The crystal's structure or ground state is in some doubt; see the notes after the results.", "values": {"mean_surface_energy_J_per_m2": 0.77, "work_function_eV": [6.02, 5.62], "mean_tensile_surface_stress_averaged_over_directions_N_per_m": 0.1, "outer_atoms_move_out_from_slab_middle_A": [{"O": -0.16}, {"O": 0.02}]}, "structure": {"cell": {"a": 9.63, "c": 11.329}, "sites": [["Ca", "18f", 0.0385, 0.2675, 0.2084], ["Bi", "3a", 0, 0, 0], ["Bi", "3b", 0, 0, 0.5], ["O", "18f", 0.0268, 0.1816, 0.8844], ["O", "18f", 0.0286, 0.2007, 0.4046]], "relaxed_in": "r²SCAN", "starting_structure": "a calculated one from the Alexandria database", "slab": {"atoms": 60, "thickness_A": 14.4, "surface_cell": {"a": 6.72, "b": 9.38, "gamma": 92.2}}}, "ground_state": {"method": "r²SCAN", "program": "dft", "energy_above_hull_meV_per_atom": 86, "magnetic_order": "ferromagnetic"}, "notes_on_the_results": {"notes": ["Another cut of this face gives 0.81 J/m², as the mean of its two sides.", "The remaining notes are on the crystal's structure and ground state.", "The crystal's carriers and moments are those of holes in its anions' p bands. A functional without exact exchange spreads such holes too far, and so can a hybrid on the same symmetric structure. A real crystal would probably trap them, on single anions or in bonds between two, and not be a magnetic metal."]}, "run_times": {"this_property": ["The learned potential PET-OMat, first guess at the structure, which DFT may not use (20 atoms): 9 s on 4 vCPUs (AMD EPYC).", "The learned potential PET-OMat, screening and relaxations of candidate slabs, 4 runs: from 1.9 min (at most 96 atoms, 1 face) to 6.3 min (at most 96 atoms, 12 faces) on 16 vCPUs (AMD EPYC), summing to 16 min.", "r²SCAN relaxation in a fixed cell, 4 runs (spin-polarised, cell with vacuum): from 5.4 min (80 atoms, 18 k-points, 8 steps) to 10 min (60 atoms, 24 k-points, 12 steps) on 16 vCPUs (AMD EPYC), summing to 30 min.", "r²SCAN single point, 7 runs (spin-polarised): from 89 s (20 atoms, 756 k-points) to 12 min (80 atoms, 36 k-points, cell with vacuum) on 16 vCPUs (AMD EPYC), summing to 45 min.", "Together these used 24 vCPU-hours.", "These runs were for 4 cuts of its faces together."]}}